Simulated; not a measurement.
{"formula": "NaPaP2", "space_group": "R-3m", "property": "spin–orbit splittings at the band edges", "method": {"name": "r²SCAN with spin–orbit coupling", "program": "dft", "known_error": "In our tests on 11 semiconductors with no atom heavier than tellurium, r²SCAN's split-off energies were typically 5% under the measured ones (in Carrier and Wei, arXiv:cond-mat/0403409), while its gaps are usually too narrow, and its spin splittings have had only one test against measurement (Sakano et al., arXiv:1205.3005)."}, "notes": ["The bands, and so the gap, were made self-consistent with spin–orbit coupling, with no atom moved.", "The crystal has an inversion, which with time reversal keeps every level twofold, so no band's spins are split.", "Coordinates of k are in the reciprocal axes of the conventional cell.", "The remaining notes are on the crystal's structure and ground state.", "Few compounds of Pa have been made, so a missing competing phase is likelier than usual.", "The gap in r²SCAN is typically 20 to 30% too narrow, by our tests.", "With spin–orbit coupling a gap in r²SCAN is usually too narrow, so it needn't be nearer the real one than the gap without."], "structure": {"cell": {"a": 4.13, "c": 19.763}, "sites": [["Na", "3a", 0, 0, 0], ["Pa", "3b", 0, 0, 0.5], ["P", "6c", 0, 0, 0.2367]], "relaxed_in": "r²SCAN", "starting_structure": "a calculated one from the Alexandria database"}, "values": {"r²SCAN_gap_without_the_coupling_eV": 1.35, "r²SCAN_gap_with_the_coupling_eV": 1.24, "valence_top_at": "near k = (0.26, 0.26, 1.5)", "conduction_bottom_at": "near k = (0, 0.25, 1.38)", "valence_spin_splitting_meV": 0, "valence_spin_splitting_coefficient_α_eV_Å": 0, "conduction_spin_splitting_meV": 0, "conduction_spin_splitting_coefficient_α_eV_Å": 0}, "ground_state": {"method": "r²SCAN", "program": "dft", "energy_above_hull_meV_per_atom": 0, "magnetic_order": "none"}, "notes_on_the_results": {"notes": ["Without the coupling, neither edge is a threefold level that lies clear of the other bands, so no split-off energy is given."]}, "run_times": {"this_property": ["r²SCAN+SOC single point with band energies (4 atoms, 108 k-points, with a search for the band edges over many further k-points): 11 s on 16 vCPUs (Intel Xeon)."]}}